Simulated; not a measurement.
{"formula": "Cs3Ag2CdCl9", "space_group": "P-3m1", "property": "band gap", "method": {"name": "HSE06, without phonons or spin–orbit coupling", "program": "dft", "known_error": "In our tests HSE06 closed several narrow gaps, of up to 0.3 eV, and an optical one of 0.75 eV. A zero can also be false where the real crystal has a lower symmetry."}, "notes": ["The calculation keeps the crystal's symmetry, so it could miss a gap that needs orbitals or charges to order, or atoms to pair."], "caution": "The crystal's structure or ground state is in some doubt; see the notes after the results.", "values": {"band_gap_eV": 0.0}, "structure": {"cell": {"a": 7.271, "c": 8.913}, "sites": [["Cs", "1a", 0, 0, 0], ["Cs", "2d", "1/3", "2/3", 0.3349], ["Ag", "2d", "1/3", "2/3", 0.8392], ["Cd", "1b", 0, 0, 0.5], ["Cl", "3e", 0.5, 0, 0], ["Cl", "6i", 0.1675, 0.8325, 0.6692]], "relaxed_in": "r²SCAN+rVV10", "starting_structure": "a calculated one from the Alexandria database"}, "ground_state": {"method": "r²SCAN+rVV10", "program": "dft", "energy_above_hull_meV_per_atom": 19, "band_gap_eV": 0.0, "magnetic_order": "none"}, "notes_on_the_results": {"notes": ["The remaining notes are on the crystal's structure and ground state.", "The ground state's Fermi level lies about 0.5 eV below a gap of about 2.4 eV, with 2 holes between them for every 15 atoms.", "By the formula's charges, there are holes on its Ag or its anions, which r²SCAN+rVV10 may spread too far. So the real crystal may have moments or a gap, as most other salts with such holes do in our calculations."]}, "run_times": {"this_property": ["HSE06 single point with band energies (15 atoms, 36 k-points, bands at 5 k-points): 92 s on 16 vCPUs (Intel Xeon).", "HSE06 single point (15 atoms, 36 k-points): 25 s on 16 vCPUs (Intel Xeon).", "Together these used 31 vCPU-minutes."]}}